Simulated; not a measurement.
{"formula": "Sc6Rh5Pt", "space_group": "Cmmm", "property": "optical response and colour of a metal", "method": {"name": "r²SCAN", "program": "dft", "known_error": "In our tests on 21 metals, its reflectance near 633 nm missed the measured one by 4 percentage points in the median, but by 19 to 28 in copper, TiN and AuAl₂, and in an earlier test by 38 in VN."}, "notes": ["The spectrum is that of independent particles, without local fields or spin–orbit coupling. The free electrons' damping isn't calculated, but taken as 0.1 eV. The transitions between bands are smeared by 0.1 eV, and their lifetimes, which would smooth peaks and dips, are left out.", "A reflectance is a flat surface's at normal incidence, and the colour is that of its mirror reflection in daylight. They and ε are means over polarisations. The film is free-standing and has that mean ε, and the sunlight is AM1.5G. The sphere is far smaller than the wavelength, and a value for a range is a mean over photon energy. The dip is the lowest clear local minimum from 390 to 750 nm, and its place is only rough.", "The lowest plasmon is taken as the first energy at which ε₁ rises through zero with an ε₂ under 2, or under 5 if that zero is sharp. The strongest peak of energy loss can lie far higher. Over 8 eV ε₁ often grazes zero, so the plasmon can be many eV wide, and another zero could have counted. Its energy hasn't been tested against measurement."], "structure": {"cell": {"a": 4.558, "b": 13.669, "c": 6.449}, "sites": [["Sc", "4k", 0, 0, 0.2475], ["Sc", "8n", 0, 0.3322, 0.2492], ["Rh", "2b", 0.5, 0, 0], ["Rh", "4i", 0, 0.1663, 0], ["Rh", "4j", 0, 0.1672, 0.5], ["Pt", "2c", 0.5, 0, 0.5]], "relaxed_in": "r²SCAN", "starting_structure": "a calculated one from the Alexandria database"}, "values": {"unscreened_plasma_energy_of_free_electrons_eV": 4.54, "least_unscreened_plasma_energy_over_polarisations_eV": 4.17, "polarisation_of_plasmon_and_onset": "along a", "lowest_plasmon_eV": 11.13, "interband_onset_eV": null, "reflectance_percent": {"450 nm": 28, "550 nm": 44, "633 nm": 59, "650 nm": 61}, "permittivity_at_633_nm": {"ε1": -6.4, "ε2": 10}, "dip_in_reflectance": {"wavelength_nm": 430, "reflectance_percent": 27}, "interband_ε2": {"0.5 eV": 78, "0.75 eV": 41, "1 eV": 28, "1.25 eV": 20, "1.5 eV": 15, "2 eV": 9.1, "3 eV": 6.0, "5 eV": 13}, "plasmonic_quality_−ε1/ε2_at_633_nm": 0.64, "colour_CIELAB": {"L*": 73, "a*": 8, "b*": 22, "C*": 23}, "sunlight_absorbed_by_an_opaque_piece_percent": 40, "daylight_through_a_10_nm_film_percent": 48, "width_of_hyperbolic_range_eV": 0.0, "absorption_of_a_small_sphere_in_water_um2_per_um3": {"400 to 700 nm": 24, "700 to 1350 nm": 6.1}, "mean_interband_ε2_from_800_to_2500_nm": 32}, "ground_state": {"method": "r²SCAN", "program": "dft", "energy_above_hull_meV_per_atom": 8, "magnetic_order": "none"}, "notes_on_the_results": {"notes": ["The free electrons' plasma energy is 4.54 eV (4.8 along a, 4.7 along b and 4.2 along c). The plasmon is given for light polarised along a, where the crystal conducts best. That polarisation's ε₁ first rises through zero at 2.41 eV, but with an ε₂ of 6.3 that is too damped to count as a plasmon. The lowest zero that is sharp, or has little loss, is the plasmon at 11.13 eV.", "Up to 8 eV, the mean ε₂ of the transitions between bands has a local peak of 23 at 4.4 eV. For light polarised along a, the ε₂ of the transitions between bands is already over 1 at 0.3 eV, the lowest energy that is looked at, so no onset is given. A clear window, in which it stays under 1 just above the plasmon, is looked for only where the plasmon lies under 5 eV.", "Between 0.5 and 5 eV, a small sphere of it in water absorbs with its most prominent peak at 2.30 eV, where its cross-section for each volume is 34 μm² per μm³ and ε is −1.5 + 6.5i. The sphere's plasmon needs ε₁ near −3.5 and a small ε₂."]}, "run_times": {"this_property": ["r²SCAN single point with independent-particle optics (12 atoms, 320 k-points, 80-point k-mesh for the optics, 206 bands, k·p interpolation between the k-points): 2.5 min on 4 vCPUs (AMD EPYC)."]}}